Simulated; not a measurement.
{"formula": "CsTaMoO6", "space_group": "Imma", "property": "spin–orbit splittings at the band edges", "method": {"name": "r²SCAN with spin–orbit coupling", "program": "dft", "known_error": "In our tests on 11 semiconductors with no atom heavier than tellurium, r²SCAN's split-off energies were typically 5% under the measured ones (in Carrier and Wei, arXiv:cond-mat/0403409), while its gaps are usually too narrow, and its spin splittings have had only one test against measurement (Sakano et al., arXiv:1205.3005)."}, "notes": ["The bands, and so the gap, were made self-consistent with spin–orbit coupling, with no atom moved.", "The crystal has an inversion, which with time reversal keeps every level twofold, so no band's spins are split.", "Coordinates of k are in the reciprocal axes of the conventional cell.", "The remaining notes are on the crystal's structure and ground state.", "The gap in r²SCAN is typically 20 to 30% too narrow, by our tests."], "caution": "Some of these results are doubtful; see the notes after them.", "structure": {"cell": {"a": 7.305, "b": 7.373, "c": 10.393}, "sites": [["Cs", "4e", 0, 0.25, 0.6268], ["Ta", "4a", 0, 0, 0], ["Mo", "4c", 0.25, 0.25, 0.25], ["O", "4e", 0, 0.25, 0.3066], ["O", "4e", 0, 0.25, 0.9362], ["O", "16j", 0.1891, 0.069, 0.1276]], "relaxed_in": "r²SCAN", "starting_structure": "a calculated one from the Alexandria database"}, "values": {"r²SCAN_gap_without_the_coupling_eV": 2.56, "r²SCAN_gap_with_the_coupling_eV": 2.55, "valence_top_at": "near k = (0, 0.67, 0)", "conduction_bottom_at": "Γ", "valence_spin_splitting_meV": 0, "valence_spin_splitting_coefficient_α_eV_Å": 0, "conduction_spin_splitting_meV": 0, "conduction_spin_splitting_coefficient_α_eV_Å": 0}, "ground_state": {"method": "r²SCAN", "program": "dft", "energy_above_hull_meV_per_atom": 0, "magnetic_order": "none"}, "notes_on_the_results": {"notes": ["Without the coupling, the conduction edge at Γ has three levels within 227 meV. With it, the second pair of levels there lies 76 meV higher than the first, and the third 248 meV higher. The closest fit to one threefold level has a split-off energy of 88 meV. That doesn't count as a value, since unrelated levels can fit an energy so far under their spread by chance.", "Without the coupling, the valence edge isn't a threefold level that lies clear of the other bands, so it gets no split-off energy."]}, "run_times": {"this_property": ["r²SCAN+SOC single point with band energies (18 atoms, 45 k-points, with a search for the band edges over many further k-points): 38 s on 16 vCPUs (Intel Xeon)."]}}